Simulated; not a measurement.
{"formula": "Hf4MnIr3", "space_group": "I4/mmm", "property": "plasma frequency and Fermi velocity", "method": {"name": "r²SCAN", "program": "The DFT code and BoltzTraP2 26.3.1", "known_error": "In our tests on 28 metals, its plasma frequencies missed the measured ones by 13% in the median and were mostly too high, most of all in the magnets Fe and FeSn, at 1.7 and 2.6 times the measured."}, "notes": ["BoltzTraP2 interpolated the bands from 161 irreducible k-points. The sums over the Fermi surface are at 300 K, without spin–orbit coupling. The plasma frequency is Drude's, unscreened. All electrons are taken to have one mean free path λ, which isn't calculated. Correlations that make electrons heavier are left out."], "structure": {"cell": {"a": 4.507, "c": 13.413}, "sites": [["Hf", "8g", 0, 0.5, 0.1221], ["Mn", "2a", 0, 0, 0], ["Ir", "2b", 0, 0, 0.5], ["Ir", "4e", 0, 0, 0.2381]], "relaxed_in": "r²SCAN", "starting_structure": "a calculated one from the Alexandria database"}, "values": {"plasma_frequency_eV": 3.95, "rms_fermi_velocity_1e5_m_per_s": 4.8, "resistivity_times_mean_free_path_1e-16_ohm_m2": 15.7, "lowest_plasma_frequency_eV": 3.6, "highest_plasma_frequency_eV": 4.57, "resistivity_times_mean_free_path_along_best_axis_1e-16_ohm_m2": 11.2, "resistivity_times_mean_free_path_along_worst_axis_1e-16_ohm_m2": 19.7}, "ground_state": {"method": "r²SCAN", "program": "dft", "energy_above_hull_meV_per_atom": 68, "magnetic_order": "none"}, "notes_on_the_results": {"notes": ["The plasma frequency is 3.60 eV in the ab plane and 4.57 along c, with a root mean square of 3.95. On their own k-mesh, these sums have 0.44 states per eV and atom at the Fermi level.", "The resistivity times λ is 19.7 × 10⁻¹⁶ Ω m² in the ab plane and 11.2 along c, with a harmonic mean of 15.7."]}, "run_times": {"this_property": ["r²SCAN single point with band energies, 2 runs (8 atoms, 288 k-points): 15 s (bands at 65 k-points) and 20 s (bands at 161 k-points) on 4 vCPUs (AMD EPYC).", "r²SCAN single point with band energies (8 atoms, 288 k-points, bands at 320 k-points): 20 s on 16 vCPUs (Intel Xeon).", "BoltzTraP2, band interpolation and Boltzmann transport, 2 runs (8 atoms): 4 s (6 bands, 65 irreducible k-points) and 5 s (5 bands, 161 irreducible k-points) on 4 vCPUs (Intel Xeon).", "Together these used 8.3 vCPU-minutes."]}}